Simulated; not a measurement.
{"fragment": "CH3", "formula": "CH3", "covered_by": "Ti*, 25 in the cell, or 17.9 a nm²", "face": "Al₃Ti(110)", "about": "Part of a network of reactions for the thermal atomic layer deposition of Al3Ti on itself. The slab was cut from the crystal at rev-vdW-DF2's lattice (a = 3.833, c = 8.610 Å), and is 8.1 Å thick, with its lowest 57% of atoms held and Al outermost. In rev-vdW-DF2 it had the lowest surface energy of 23 endings of 9 low-index faces that aren't polar, each in its smallest cell, at chemical potentials midway between those of the film's equilibria with its two neighbouring solids. In rev-vdW-DF2's tests of this slab with Cl, CO and an adatom, a finer k-mesh than the energies' moved an energy of adsorption by up to 0.03 eV (1.9%), a wider cell (where the site was the same) by 0.007 eV (0.5%), and more held layers by 0.07 eV (4.5%), where the percentages are of those energies' mean size.", "method": "Plane-wave PAW DFT in our DFT code. rev-vdW-DF2 made the structures and vibrations, from starts that learned potentials proposed, and r²SCAN+rVV10, optB88-vdW and RPBE are single points on those structures. optB88-vdW is close kin to rev-vdW-DF2, so their agreement shows little. RPBE has no dispersion, so it binds large fragments too weakly, to the slab and to each other. A star marks what is adsorbed. Energies are electronic, with no zero-point energy unless they say so. PET-MAD ran with D3 dispersion. The slab is Al66Ti18, with its lowest 48 atoms held, in a cell of 1.40 nm² by 27.5 Å, with a dipole correction. Its k-mesh is 2×2 shifted for structures and 3×3 shifted for energies, which are extrapolated from a Gaussian smearing of 0.2 eV. Each energy had a search for lower electronic states. rev-vdW-DF2's also tested for a magnet, and the other methods have spin only where it found one. But r²SCAN+rVV10, which favours magnets, was tried with spin on this layer in any case. In a bond or a structure the slab's atoms are marked (s) and the layer's (l), and z is from the slab's highest atom under the layer alone. Atoms count as bonded within 1.22 times the sum of their covalent radii plus 0.1 Å, and hollows of different stacking aren't told apart. Wavenumbers are with the slab held still, so by the reduced mass the stretch of a bond to one of its atoms is too low, by up to about half where that atom is much the lighter. The layer is held still too, so the stretch of a heavy atom's bond to one of its light atoms can be several times too low. The layer serves as the surface. Its atoms stay near their places in the lowest arrangement found in which all touch the slab, and none of the slab's moves by over about 1.8 Å. Each energy is taken against that layer alone. Whatever the equation names is added to the whole layer. Whether such a layer would form, or last at a process's temperature, isn't tested here.", "the_layer_alone_in_rev-vdW-DF2": {"copies_by_their_bonds": {"Ti to 1 Al": 11, "Ti to 4 Al and 1 Ti": 6, "Ti to 5 Al": 6, "Ti to 2 Al": 2}, "contacts_of_bonding_length_between_copies": {"Ti–Ti": 77}, "it_rebuilds_the_face": "It moves atoms of the slab by up to about 1.1 Å."}, "known_errors": ["Against 9 binding energies of H, O and small molecules on Ru, Rh and Ir, derived from measurements, the mean absolute error was 0.33 eV (29% of the mean size) in rev-vdW-DF2, 0.49 (43%) in r²SCAN+rVV10, 0.33 (29%) in optB88-vdW and 0.29 (25%) in RPBE. In rev-vdW-DF2, all of them were too strong. RPBE's error is mostly that of NH₃ and two alkanes, which it binds too weakly or not at all. In rev-vdW-DF2, 7 differences between them of over 0.2 eV (0.61 on average) were 25% off, and 100% had the right sign. So rev-vdW-DF2 missed our pass mark (0.2 eV and 25%, with differences under 50% off and 85% right in sign). Trends between faces are barely tested. No measured case had a halogen, a precursor or a large ligand, or was on Mo or a compound.", "That check is of clean faces. Among spectators only two values were checked, water's binding among O on Ru and CO's barrier to burning among O on Rh (with 0.44 of a layer, against the measured 0.5), and the mean absolute error was 0.18 eV (20% of the mean size) in rev-vdW-DF2, 0.33 (37%) in r²SCAN+rVV10, 0.18 (21%) in optB88-vdW and 0.27 (30%) in RPBE. These are too few for a pass.", "A lower arrangement may exist. A fragment that is no step's reactant has seldom had such a start.", "Of 161 random states and tops on covered faces, a search twice as long from another seed found one lower by over 0.1 eV for 29 (18%), by 1.12 eV at most, and only a higher one for 25. It found one for 1 of the 2 that had none.", "In 14 random cases with no spin in the narrower cells, VASP's r²SCAN+rVV10 gave the saddles' heights over their two ends within 0.008 eV of this program's on average (1.0% of their mean size), and 0.04 eV at worst."], "search": "The learned potential PET-MAD relaxed 32 starts, and then 16 changes to the lowest. Another learned potential relaxed the lowest again, with more starts. DFT relaxed 5 of the proposed structures.", "reaction": "CH3(g) → CH3*", "its_energy_eV": {"covered": {"rev-vdW-DF2": -3.07, "r²SCAN+rVV10": -3.12, "optB88-vdW": -3.02, "RPBE": -2.6, "range": "0.52 eV, 18% of their mean size (0.10 eV without RPBE)", "signs": "agree"}, "clean": {"rev-vdW-DF2": -1.94, "r²SCAN+rVV10": -1.76, "optB88-vdW": -1.95, "RPBE": -1.61}}, "rise_from_the_clean_face_eV": {"rev-vdW-DF2": -1.13, "r²SCAN+rVV10": -1.36, "optB88-vdW": -1.07, "RPBE": -0.99, "range": "0.37 eV, 33% of their mean size (0.29 eV without RPBE)", "signs": "agree"}, "in_rev-vdW-DF2": {"bonded": "C to 3 Ti", "bonded_on_the_clean_face": "C to 1 Al", "bonds_to_the_slab_Å": {"C1–Ti(l)": [2.33, 2.41, 2.41]}, "own_bonds_Å": {"C1–H2": 1.11, "C1–H3": 1.11, "C1–H4": 1.12}, "bader_charge_e": -0.7, "bader_charges_e": {"C1": -0.61, "H2": -0.03, "H3": -0.02, "H4": -0.04}, "work_function_eV": {"the_layer_alone": 3.64, "with_it": 3.49}, "wavenumbers_cm-1": "179 206 244 359 503 566 1250 1322 1343 2713 2838 2867", "structure_Å": "C1 0.00 0.00 3.93; H2 0.28 0.90 4.52; H3 0.33 -0.85 4.56; H4 -1.12 -0.03 4.04; Ti(l) 1.32 1.39 2.46; Ti(l) -1.00 -0.06 1.82; Ti(l) 1.36 -1.38 2.49"}, "doubts": ["Some of these results are doubtful; see the notes after them."], "notes_on_the_results": {"doubts": ["CH3* had the program's warning on its electronic state: changed order, unconfirmed state.", "The layer alone had the program's warning on its electronic state: changed order."]}, "run_times": ["a search for a fragment's layers with the learned potential PET-MAD (114 atoms): 2,484 s on 16 vCPUs (AMD EPYC).", "anneals by molecular dynamics, and relaxations with a learned potential, and not DFT (109 atoms): 107 s on one shared H100.", "relaxations with a learned potential, and not DFT, 2 runs (109 to 113 atoms): 1 to 8 s each on one shared H100.", "rev-vdW-DF2 relaxation of a slab in our DFT code, 7 runs (109 to 113 atoms): 332 to 1,257 s each on 16 vCPUs (AMD EPYC, Intel Xeon).", "rev-vdW-DF2 single point on a slab in our DFT code, with a search for lower electronic states, 4 runs (109 to 113 atoms): 36 to 718 s each on 16 vCPUs (AMD EPYC, Intel Xeon).", "a search for a fragment's poses with the learned potential PET-MAD (113 atoms): 244 s on 16 vCPUs (Intel Xeon).", "r²SCAN+rVV10 single point on a slab in our DFT code, with a search for lower electronic states, 2 runs (109 to 113 atoms): 257 to 441 s each on 16 vCPUs (Intel Xeon).", "optB88-vdW single point on a slab in our DFT code, with a search for lower electronic states, 2 runs (109 to 113 atoms): 60 to 126 s each on 16 vCPUs (AMD EPYC, Intel Xeon).", "RPBE single point on a slab in our DFT code, with a search for lower electronic states, 2 runs (109 to 113 atoms): 86 to 184 s each on 16 vCPUs (Intel Xeon).", "r²SCAN+rVV10 single point on a slab in our DFT code, with a search for lower electronic states, 2 runs (109 to 113 atoms): 2,015 to 2,550 s each on 32 vCPUs (AMD EPYC).", "rev-vdW-DF2 force constants of an adsorbate by finite differences in our DFT code (113 atoms): 691 s on 16 vCPUs (Intel Xeon)."]}